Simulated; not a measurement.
{"formula": "AgTa2S4", "space_group": "P3m1", "property": "optical response and colour of a metal", "method": {"name": "r²SCAN+rVV10", "program": "dft", "known_error": "In our tests on 21 metals, its reflectance near 633 nm missed the measured one by 4 percentage points in the median, but by 19 to 28 in copper, TiN and AuAl₂, and in an earlier test by 38 in VN."}, "notes": ["The spectrum is that of independent particles, without local fields or spin–orbit coupling. The free electrons' damping isn't calculated, but taken as 0.1 eV. The transitions between bands are smeared by 0.1 eV, and their lifetimes, which would smooth peaks and dips, are left out.", "A reflectance is a flat surface's at normal incidence, and the colour is that of its mirror reflection in daylight. They and ε are means over polarisations. The film is free-standing and has that mean ε, and the sunlight is AM1.5G. The sphere is far smaller than the wavelength, and a value for a range is a mean over photon energy. The dip is the lowest clear local minimum from 390 to 750 nm, and its place is only rough.", "Local fields would change ε most for light polarised perpendicular to its layers.", "The lowest plasmon is taken as the first energy at which ε₁ rises through zero with an ε₂ under 2, or under 5 if that zero is sharp. The strongest peak of energy loss can lie far higher."], "caution": "The crystal's structure or ground state is in some doubt; see the notes after the results.", "structure": {"cell": {"a": 3.347, "c": 13.443}, "sites": [["Ag", "1a", 0, 0, 0], ["Ta", "1a", 0, 0, 0.2555], ["Ta", "1b", "1/3", "2/3", 0.7059], ["S", "1a", 0, 0, 0.5936], ["S", "1a", 0, 0, 0.8214], ["S", "1b", "1/3", "2/3", 0.1385], ["S", "1b", "1/3", "2/3", 0.3679]], "relaxed_in": "r²SCAN+rVV10", "starting_structure": "a guess, made by putting other elements into another crystal's structure, and relaxing or resizing it with learned potentials"}, "values": {"unscreened_plasma_energy_of_free_electrons_eV": 2.53, "least_unscreened_plasma_energy_over_polarisations_eV": 0.51, "polarisation_of_plasmon_and_onset": "across c", "lowest_plasmon_eV": 0.91, "interband_onset_eV": null, "width_of_clear_window_above_plasmon_eV": 0.24, "reflectance_percent": {"450 nm": 36, "550 nm": 28, "633 nm": 26, "650 nm": 27}, "permittivity_at_633_nm": {"ε1": 8.0, "ε2": 4.1}, "dip_in_reflectance": {"wavelength_nm": 610, "reflectance_percent": 26}, "interband_ε2": {"0.5 eV": 0.12, "0.75 eV": 0.0, "1 eV": 0.01, "1.25 eV": 1.7, "1.5 eV": 4.0, "2 eV": 3.7, "3 eV": 9.5, "5 eV": 6.8}, "colour_CIELAB": {"L*": 60, "a*": 2, "b*": -10, "C*": 10}, "sunlight_absorbed_by_an_opaque_piece_percent": 68, "daylight_through_a_10_nm_film_percent": 61, "width_of_hyperbolic_range_eV": 0.44, "absorption_of_a_small_sphere_in_water_um2_per_um3": {"400 to 700 nm": 5.9, "700 to 1350 nm": 3.0}, "mean_interband_ε2_from_800_to_2500_nm": 1.0}, "ground_state": {"method": "r²SCAN+rVV10", "program": "dft", "energy_above_hull_meV_per_atom": 24, "magnetic_order": "none"}, "notes_on_the_results": {"notes": ["The free electrons' plasma energy is 2.53 eV (3.1 across c and 0.5 along c). The plasmon is given for light polarised across c, where the crystal conducts best. With the transitions between bands, the lowest plasmon lies at 0.91 eV, where that polarisation's ε₁ rises through zero and ε₂, with the free electrons' part, is 1.2. By axis, the lowest plasmons are: 0.91 eV across c and none under 8 eV (a zero at 0.38 eV is too damped) along c.", "Up to 8 eV, the mean ε₂ of the transitions between bands has local peaks of 6.3 at 1.7 eV, 10 at 3.2 eV and 12 at 5.4 eV. For light polarised across c, the ε₂ of the transitions between bands is already over 1 at 0.3 eV, the lowest energy that is looked at, so no onset is given. But it falls under 1 higher up. Counting only energies below 5 eV, it stays there longest from 0.41 eV, and that stretch ends at 1.16 eV. It stays under 1 from the plasmon up to 1.16 eV, which is a clear window of 0.24 eV.", "Between 0.5 and 5 eV, a small sphere of it in water absorbs with its most prominent peak at 0.82 eV, where its cross-section for each volume is 33 μm² per μm³ and ε is −3.2 + 1.7i for the polarisation that absorbs most. The sphere's plasmon needs ε₁ near −3.5 and a small ε₂.", "From 0.42 eV to 0.86 eV the crystal is hyperbolic: ε₁ is negative for one polarisation and positive for another, and in both larger in size than ε₂. The loss matters least at 0.54 eV, where ε is −23 + 5.8i across c and 7.3 + 0.19i along c. Its lower end is set by the positive ε₁, and just beyond it ε is 1.9 + 2.6i along c. Its upper end is set by the negative ε₁, and just beyond it ε is −1.4 + 1.4i across c.", "The remaining notes are on the crystal's structure and ground state.", "Learned potentials relaxed some other structures of this formula and put them higher, and DFT didn't calculate them, so one may still be lower."]}, "run_times": {"this_property": ["r²SCAN+rVV10 single point with independent-particle optics (7 atoms, 676 k-points, 84 bands, k·p interpolation between the k-points): 71 s on 4 vCPUs (AMD EPYC)."]}}